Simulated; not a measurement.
{"material": "amorphous SiO₂/largely crystalline HfO₂ with an oxide layer of 50% B and 50% Zr", "family": "dipole layers between amorphous silica and largely crystalline hafnia", "design": {"dopant": "B", "codopant": "Zr", "share": 50}, "added_cations_1e14_per_cm2": {"B": 3.63, "Zr": 3.63}, "method": "Learned potentials made this structure. NEP89 quenched the two films, and PET-MAD relaxed them, and then, with every mass set to 25 u, melted the middle of the stack at 5000 K, held it at 3200 K for 4.5 ps, cooled it to 1400 K in 9 ps and then to 100 K, and relaxed it. r²SCAN at 500 eV (PAW, Γ point, dipole correction) then relaxed it for up to 12 steps, towards 0.12 eV/Å. Atoms tagged 0 stayed where the potentials put them, and those tagged 2 moved as one body. The undoped stacks' and crystalline oxides' values were calculated beforehand in the DFT code, with the same PAW files. A threshold shift is the vacuum step of a blank, which is the same stack with a layer of HfO₂, less this stack's.", "check_against_measurements": "This method missed its check: for six elements, differences between mean shifts were 0.32 V off, where 0.25 was allowed and predicting no change gives 0.44. That supports a large change's direction, and not its size. The other quantities are unchecked. No measured shift was compared for B. No measured shift was compared for Zr.", "limits": "There is no silicon channel, gate metal or fixed charge, and the layer was put at the interface by hand. The potentials have no explicit long-range electrostatics. PET-MAD's energies favour large dipoles more than r²SCAN's do, so it probably exaggerates differences between layers. The slab's free faces can set its gap. The melt's height is fixed by an assumed volume for each oxide, which the added thickness mostly repeats.", "note": "This is one small glass. Its step scatters from glass to glass by 0.6 to 1.2 V, depending on the layer, so only the mean of many is a prediction. A state's shares are as the DFT code divides it among the atoms, and another division would give other shares.", "zero_of_the_shifts": "The blank only adds HfO₂ to HfO₂, which should shift nothing, yet its vacuum step lies 0.26 ± 0.05 V from that of the stack with no layer, for an unknown cause. So the zero of these shifts is unsure by about that much, and those from the blank were mostly more negative than the measured ones. This layer's mean shift is negative from the blank and positive from the stack with no layer, so the calculation doesn't show which way it moves a threshold.", "threshold_shift_of_all_cells_V": {"mean": -0.126, "standard_error": 0.064, "cells": 127, "mean_from_the_stack_with_no_layer": 0.138}, "r2SCAN": {"vacuum_step_hafnia_less_silica_eV": -1.753, "slab_gap_eV": 3.831, "highest_filled_state_shares": {"O": 0.95, "Si": 0.0, "Hf": 0.04, "B": 0.0, "Zr": 0.0}, "lowest_empty_state_shares": {"O": 0.36, "Si": 0.0, "Hf": 0.31, "B": 0.01, "Zr": 0.32}, "threshold_shift_V": -0.633, "largest_force_left_eV_per_angstrom": 0.155, "dopants": {"B": {"effective_coordination_number": 2.96, "oxygen_bond_angstrom": 1.37, "share_of_its_oxygens_on_Si": 0.45, "share_of_its_oxygens_on_Hf": 0.36}, "Zr": {"effective_coordination_number": 4.95, "oxygen_bond_angstrom": 2.076, "share_of_its_oxygens_on_Si": 0.3, "share_of_its_oxygens_on_Hf": 0.65}}, "Si_O_Si_bridges": 42, "oxygens_on_one_Si": 12, "O_O_bonds": 0}, "structure_from_the_learned_potentials": {"cell_angstrom": [10.5, 10.5, 29.0], "elements": "O Si Si Si O O O Si O O O Si Si O Si O Si Si Si O Si O O Si O O O Si Si O O O O O Si O O Si O O Si O O O O Si O O Si O O O O Si O Si O O O Si Si O O Si O O O O O O O O Hf O O Hf O O O O Hf O O Hf Hf O Hf O O O Hf O Hf O O O O O Hf O Hf O O O Hf O O Hf O O Hf Hf O O Hf O O O O Hf Hf O O O O Hf O Hf O O Hf O O O Hf O O O Hf O Hf O O Hf O B O Zr O O Zr B B Zr O O O O O O O B O O Zr O", "tags": "1110001111100100011011100101100111000101100000110010101100000111001000012121221112122112221111122121211122121111212222112211112222121122222211211111111111111111111111", "positions_angstrom": [[4.68, 3.081, 12.611], [4.462, 4.093, 11.376], [6.209, 7.653, 9.325], [1.159, 3.825, 6.129], [6.919, 7.622, 6.145], [6.469, 1.469, 6.366], [0.133, 4.124, 10.104], [0.157, 3.801, 11.693], [9.881, 10.356, 12.893], [7.854, 0.679, 11.381], [5.75, 9.133, 9.788], [8.874, 3.632, 6.455], [10.361, 4.846, 8.63], [8.3, 5.097, 16.225], [3.841, 4.795, 5.933], [1.033, 4.197, 7.716], [7.846, 0.888, 7.044], [7.269, 1.354, 10.016], [4.768, 10.374, 9.904], [4.77, 3.497, 5.534], [7.381, 4.123, 11.156], [10.201, 0.854, 10.395], [6.476, 6.768, 17.823], [8.081, 8.376, 7.029], [1.217, 0.791, 8.366], [7.793, 2.882, 10.197], [1.856, 8.238, 7.547], [4.669, 6.933, 11.863], [0.658, 10.369, 9.587], [8.982, 2.022, 6.748], [10.392, 9.069, 8.998], [7.394, 4.092, 12.823], [4.768, 9.648, 14.127], [7.286, 8.645, 13.349], [2.26, 1.358, 7.263], [3.602, 4.779, 7.532], [3.718, 9.927, 8.756], [9.424, 0.934, 11.817], [2.317, 4.683, 5.341], [5.895, 4.399, 10.705], [1.491, 3.004, 14.12], [7.567, 8.204, 8.588], [1.594, 2.268, 6.114], [10.159, 4.002, 5.503], [4.715, 6.122, 5.611], [6.066, 3.047, 6.417], [3.932, 5.508, 11.948], [5.647, 1.235, 9.896], [0.318, 7.854, 8.022], [0.245, 6.421, 8.796], [1.634, 9.697, 10.697], [8.157, 9.908, 6.488], [2.488, 9.523, 13.254], [4.162, 3.597, 8.474], [1.538, 3.612, 12.533], [5.881, 8.477, 14.18], [7.372, 3.883, 5.893], [3.384, 2.216, 8.076], [7.768, 0.681, 8.629], [3.17, 9.232, 7.38], [5.41, 7.195, 6.621], [3.667, 3.732, 10.013], [5.901, 6.939, 10.771], [2.859, 9.406, 11.67], [5.585, 6.609, 8.136], [2.811, 0.039, 6.487], [3.991, 0.001, 11.314], [9.612, 7.793, 6.901], [8.996, 4.578, 7.777], [4.389, 8.449, 6.689], [5.712, 3.369, 7.989], [5.194, 7.224, 13.386], [4.127, 0.129, 23.231], [8.924, 2.224, 18.347], [5.599, 0.13, 21.846], [3.306, 0.031, 19.388], [2.834, 8.886, 23.603], [8.119, 7.128, 21.651], [0.806, 8.711, 15.961], [7.005, 8.915, 19.817], [0.431, 1.548, 18.342], [8.123, 3.629, 21.652], [10.356, 6.578, 16.49], [4.127, 3.63, 23.233], [6.711, 5.382, 22.137], [4.627, 0.035, 17.646], [8.297, 1.288, 16.326], [5.594, 7.13, 21.843], [0.028, 1.879, 23.654], [0.028, 8.881, 23.656], [5.266, 4.84, 17.473], [10.025, 0.003, 19.194], [7.838, 3.603, 19.46], [1.482, 2.003, 20.05], [2.258, 0.814, 17.837], [2.874, 0.13, 21.645], [5.275, 8.878, 23.659], [1.946, 8.948, 19.996], [9.379, 3.629, 23.234], [8.718, 10.237, 15.291], [1.461, 5.384, 22.132], [2.88, 0.04, 15.286], [8.424, 6.756, 14.276], [7.307, 0.014, 17.682], [1.464, 1.881, 22.13], [0.343, 7.133, 21.841], [9.173, 5.3, 19.155], [6.714, 1.88, 22.139], [4.054, 1.821, 19.813], [8.77, 7.868, 18.036], [3.673, 1.59, 16.363], [7.811, 6.962, 19.499], [5.599, 3.63, 21.846], [6.778, 5.316, 20.064], [1.463, 8.882, 22.129], [0.348, 0.131, 21.84], [0.026, 5.381, 23.656], [5.272, 5.381, 23.659], [1.178, 3.598, 18.068], [2.966, 3.414, 19.429], [9.377, 7.13, 23.233], [8.125, 0.124, 21.653], [1.529, 5.542, 19.937], [5.455, 1.727, 15.48], [1.676, 7.162, 17.746], [8.152, 0.227, 19.522], [2.872, 3.632, 21.649], [9.382, 0.127, 23.232], [8.085, 5.382, 23.607], [8.088, 1.882, 23.608], [8.157, 7.019, 16.344], [2.832, 5.386, 23.602], [7.887, 2.751, 14.964], [7.06, 1.837, 20.096], [6.712, 8.88, 22.136], [2.867, 7.139, 21.647], [0.346, 3.632, 21.841], [2.835, 1.883, 23.602], [4.124, 7.132, 23.232], [5.276, 1.88, 23.659], [2.872, 7.204, 19.504], [0.974, 1.504, 14.0], [8.085, 8.879, 23.609], [5.887, 9.045, 17.786], [9.672, 2.571, 12.164], [9.036, 6.006, 11.685], [9.938, 5.195, 12.404], [0.426, 5.396, 18.213], [5.394, 4.734, 15.481], [4.363, 8.534, 19.098], [5.804, 3.242, 14.282], [0.795, 7.601, 16.681], [3.404, 9.904, 14.242], [0.215, 10.371, 14.778], [3.901, 3.287, 17.576], [10.328, 1.26, 16.394], [3.949, 5.434, 18.986], [8.764, 7.295, 12.02], [0.273, 3.926, 14.78], [6.308, 8.27, 15.779], [6.626, 3.607, 17.954], [8.171, 7.612, 13.219], [8.326, 5.39, 10.701], [2.846, 2.947, 15.007], [8.921, 4.456, 14.434], [3.501, 7.951, 11.397]]}, "structure_after_r2SCAN": {"cell_angstrom": [10.5, 10.5, 29.0], "elements": "O Si Si Si O O O Si O O O Si Si O Si O Si Si Si O Si O O Si O O O Si Si O O O O O Si O O Si O O Si O O O O Si O O Si O O O O Si O Si O O O Si Si O O Si O O O O O O O O Hf O O Hf O O O O Hf O O Hf Hf O Hf O O O Hf O Hf O O O O O Hf O Hf O O O Hf O O Hf O O Hf Hf O O Hf O O O O Hf Hf O O O O Hf O Hf O O Hf O O O Hf O O O Hf O Hf O O Hf O B O Zr O O Zr B B Zr O O O O O O O B O O Zr O", "tags": "1110001111100100011011100101100111000101100000110010101100000111001000012121221112122112221111122121211122121111212222112211112222121122222211211111111111111111111111", "positions_angstrom": [[4.696, 3.162, 12.492], [4.442, 4.188, 11.287], [6.197, 7.691, 9.305], [1.159, 3.825, 6.129], [6.919, 7.622, 6.145], [6.469, 1.469, 6.366], [0.116, 4.087, 10.059], [0.133, 3.799, 11.633], [9.813, 10.437, 12.76], [7.755, 0.775, 11.333], [5.775, 9.191, 9.766], [8.874, 3.632, 6.455], [10.361, 4.846, 8.63], [8.461, 5.251, 16.242], [3.841, 4.795, 5.933], [1.033, 4.197, 7.716], [7.846, 0.888, 7.044], [7.214, 1.434, 9.948], [4.774, 10.422, 9.858], [4.77, 3.497, 5.534], [7.324, 4.241, 11.021], [10.101, 0.912, 10.288], [6.302, 7.003, 17.55], [8.081, 8.376, 7.029], [1.217, 0.791, 8.366], [7.743, 2.96, 10.117], [1.856, 8.238, 7.547], [4.605, 7.036, 11.789], [0.61, 10.401, 9.57], [8.982, 2.022, 6.748], [10.392, 9.069, 8.998], [7.327, 4.287, 12.67], [4.95, 9.945, 13.736], [7.308, 8.694, 13.11], [2.26, 1.358, 7.263], [3.602, 4.779, 7.532], [3.718, 9.927, 8.756], [9.329, 1.009, 11.7], [2.317, 4.683, 5.341], [5.84, 4.509, 10.54], [1.512, 3.044, 14.002], [7.567, 8.204, 8.588], [1.594, 2.268, 6.114], [10.159, 4.002, 5.503], [4.715, 6.122, 5.611], [6.066, 3.047, 6.417], [3.916, 5.587, 11.905], [5.604, 1.308, 9.801], [0.318, 7.854, 8.022], [0.245, 6.421, 8.796], [1.565, 9.815, 10.733], [8.157, 9.908, 6.488], [2.605, 9.627, 13.211], [4.162, 3.597, 8.474], [1.537, 3.577, 12.404], [5.902, 8.675, 13.944], [7.372, 3.883, 5.893], [3.384, 2.216, 8.076], [7.768, 0.681, 8.629], [3.17, 9.232, 7.38], [5.41, 7.195, 6.621], [3.6, 3.772, 9.983], [5.88, 7.008, 10.758], [2.848, 9.5, 11.615], [5.585, 6.609, 8.136], [2.811, 0.039, 6.487], [3.973, 0.09, 11.237], [9.612, 7.793, 6.901], [8.996, 4.578, 7.777], [4.389, 8.449, 6.689], [5.712, 3.369, 7.989], [5.106, 7.409, 13.289], [3.646, 0.36, 22.914], [8.479, 2.36, 18.124], [5.118, 0.361, 21.529], [2.88, 0.326, 19.145], [2.353, 9.118, 23.286], [7.638, 7.359, 21.335], [0.578, 9.105, 15.814], [6.666, 9.076, 19.455], [0.031, 1.787, 17.992], [7.641, 3.86, 21.336], [10.198, 6.89, 15.888], [3.646, 3.861, 22.917], [6.23, 5.613, 21.821], [4.421, 0.382, 17.702], [7.724, 1.515, 16.067], [5.113, 7.362, 21.527], [-0.453, 2.11, 23.337], [-0.454, 9.112, 23.34], [4.916, 5.102, 17.308], [9.651, 0.209, 18.847], [7.444, 3.792, 19.189], [0.973, 2.258, 19.731], [1.927, 1.111, 17.513], [2.392, 0.362, 21.329], [4.794, 9.109, 23.342], [1.531, 9.193, 19.689], [8.898, 3.86, 22.918], [8.244, 10.546, 14.964], [0.979, 5.615, 21.815], [3.262, 0.1, 15.239], [8.166, 6.696, 14.066], [6.998, 0.098, 17.404], [0.983, 2.113, 21.814], [-0.138, 7.364, 21.524], [8.813, 5.38, 19.069], [6.233, 2.111, 21.822], [3.514, 2.142, 19.578], [8.819, 7.652, 17.84], [3.606, 1.756, 16.274], [7.53, 7.074, 19.251], [5.118, 3.862, 21.53], [6.332, 5.537, 19.733], [0.982, 9.113, 21.813], [-0.133, 0.362, 21.524], [-0.456, 5.612, 23.34], [4.791, 5.612, 23.343], [0.699, 3.883, 17.727], [2.443, 3.751, 19.108], [8.896, 7.361, 22.917], [7.644, 0.355, 21.337], [1.074, 5.752, 19.588], [5.532, 1.981, 15.517], [1.3, 7.36, 17.422], [7.79, 0.484, 19.22], [2.39, 3.863, 21.333], [8.901, 0.359, 22.916], [7.604, 5.613, 23.291], [7.607, 2.113, 23.292], [7.949, 7.142, 16.119], [2.35, 5.617, 23.286], [7.713, 3.104, 14.79], [6.589, 2.046, 19.79], [6.231, 9.111, 21.82], [2.386, 7.37, 21.331], [-0.135, 3.863, 21.525], [2.354, 2.114, 23.286], [3.643, 7.363, 22.915], [4.794, 2.111, 23.343], [2.398, 7.416, 19.193], [1.051, 1.518, 14.044], [7.604, 9.11, 23.293], [5.528, 9.206, 17.587], [9.622, 2.609, 12.128], [9.06, 6.038, 11.539], [9.934, 5.222, 12.285], [-0.144, 5.684, 17.775], [5.245, 5.065, 15.323], [3.935, 8.651, 18.705], [5.684, 3.522, 14.196], [0.557, 7.875, 16.328], [3.594, 10.073, 14.067], [-0.201, 10.627, 14.694], [3.567, 3.583, 17.351], [9.82, 1.575, 16.1], [3.549, 5.692, 18.766], [8.838, 7.331, 11.891], [0.281, 3.989, 14.607], [6.202, 8.459, 15.552], [6.306, 3.859, 17.629], [8.106, 7.605, 13.01], [8.334, 5.456, 10.549], [2.944, 3.069, 14.768], [8.943, 4.604, 14.304], [3.434, 8.026, 11.272]]}, "run_times": ["melt and quench of 2 cells with the learned potential PET-MAD, 64 runs (166 atoms): 2,030 to 6,661 s each on 4 vCPUs (AMD EPYC, Intel Xeon).", "r²SCAN relaxation, 127 runs (166 atoms): 93 to 760 s each on 16 vCPUs (AMD EPYC, Intel Xeon).", "HSE06 single point, 4 runs (166 atoms): 392 to 608 s each on 16 vCPUs (AMD EPYC)."]}